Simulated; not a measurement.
{"formula": "MnCoIrSn", "space_group": "F-43m", "property": "magnetic moments under pressure", "method": {"name": "r²SCAN, from cells of slightly less and more volume with the shape and atoms relaxed, at 0 K", "program": "dft", "known_error": "In our tests of r²SCAN on three strongly magnetic metals, the net moment's fall with pressure was within 12% of the measured one in two of them, but three times too small in YFe₂, and in 29 crystals whose d ln m/d ln V was 1 or more, another meta-GGA found no magnetic order in half, and typically differed by a factor of two in the rest."}, "notes": ["The values leave out spin–orbit coupling.", "The remaining notes are on the crystal's structure and ground state.", "r²SCAN puts the magnetic metals Cr, Fe and Co too low in energy beside many of their compounds, so one that has been made can seem unstable, most of all where that element is among its competing phases.", "r²SCAN can give a metal moments that are too large, or that the real one lacks, and can choose the wrong order."], "values": {"log_moment_slope_with_log_volume": 0.44, "hydrostatic_bulk_modulus_GPa": 184}, "structure": {"cell": {"a": 6.164}, "sites": [["Mn", "4a", 0, 0, 0], ["Co", "4c", 0.25, 0.25, 0.25], ["Ir", "4d", 0.75, 0.75, 0.75], ["Sn", "4b", 0.5, 0.5, 0.5]], "relaxed_in": "r²SCAN", "starting_structure": "a calculated one from the Open Quantum Materials Database"}, "ground_state": {"method": "r²SCAN", "program": "dft", "energy_above_hull_meV_per_atom": 6, "magnetic_order": "ferromagnetic"}, "notes_on_the_results": {"notes": ["With 2% less and more volume (steps of 0.02 in ln V), and the shape and atoms relaxed, in the same magnetic order, the pressure changes by +3.87 and −3.47 GPa, which is a bulk modulus of 184 GPa.", "The integral of the spin density's size, which is 1.46 μB per atom, changes by −0.85% when squeezed and by +0.92% when stretched, so d ln m/d ln V is 0.44. The net moment changes by −0.022 and +0.028 μB per formula unit."]}, "run_times": {"this_property": ["r²SCAN relaxation in a fixed cell, 3 runs (4 atoms, 15×15×15 k-mesh, spin-polarised, 1 step): 12 to 18 s each on 16 vCPUs (Intel Xeon), summing to 42 s."]}}